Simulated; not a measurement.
{"formula": "SrLaMnFeO6", "space_group": "Pmma", "property": "relaxed structure and formation energy", "method": {"name": "r²SCAN+U (U = 1.7 eV on Mn and 2.5 eV on Fe)", "program": "dft", "known_error": "On oxides and halides with a U in our tests, it missed measured formation enthalpies by 0.03 eV per atom and volumes by 1% on average. Its competing phases and elements may have used any of our builds. Put on one zero, their energies agreed within 0.13 meV per atom in nine of ten, but about one magnetic run in fifty ended in another state."}, "notes": ["The hull is built from a list of measured and predicted phases of these elements, in the same method. Most of those were relaxed by a learned potential and then loosely by DFT, which in a few left the potential's cell as it was.", "The energies of the metals with a U, and of O₂, F₂ and Cl₂, each have a shift that is fitted to measured formation enthalpies.", "A label such as Sr1 counts that element's sites, in the structure's order.", "The formation energy is relative to fcc Sr (ferromagnetic in r²SCAN, unlike the real metal; the moments lower that metal by about 8 meV per Sr atom), double hcp La, Mn's fitted energy, Fe's fitted energy and O₂'s fitted energy.", "In our tests on oxides, the gap in r²SCAN with a U missed measured ones by 0.5 eV on average, and was about as often too wide as too narrow.", "r²SCAN+U can choose the wrong magnetic order, or give one to a crystal that really has none."], "values": {"formation_energy_eV_per_atom": -2.697, "energy_above_hull_meV_per_atom": 20, "band_gap_eV": 1.02, "gap_is_direct": false, "least_direct_gap_eV": 1.42, "density_g_per_cm3": 6.21, "volume_Å3_per_atom": 11.59, "magnetic_order": "antiferromagnetic", "kind_of_order_is_decided_in_this_method": true, "net_moment_μB_per_formula_unit": 0.0, "dimensions_of_bonding": 3, "is_polar": false, "nearest_neighbours_Å": {"Mn–O": 1.89, "Fe–O": 1.92, "La–O": 2.46, "Sr–O": 2.49}, "neighbours": {"Sr1 and Sr2": "12 O at 2.49 to 3.08 Å [SrO₁₂ cuboctahedron]", "La1": "11 O at 2.46 to 2.82 Å [1 more O at 3.12 Å]", "La2": "12 O at 2.50 to 2.94 Å [LaO₁₂ cuboctahedron]", "Mn": "6 O at 1.89 to 1.97 Å [MnO₆ octahedron, angles 85 to 92°]", "Fe": "6 O (1 at 1.92, 3 at 1.97 and 2 at 2.02 Å) [FeO₆ octahedron]", "O1": "2 Fe at 1.92 Å (162° apart), 1 Sr at 2.49 Å and 2 La at 2.76 Å", "O2": "2 Mn at 1.97 Å (164° apart), 1 La at 2.46 Å and 3 Sr (2 at 2.76 and 1 at 2.92 Å)", "O3": "2 Fe at 1.97 Å (161° apart), 3 La (1 at 2.50 and 2 at 2.77 Å) and 1 Sr at 3.08 Å", "O4": "2 Mn at 1.90 Å (168° apart), 3 Sr (1 at 2.49 and 2 at 2.75 Å) and 1 La at 2.92 Å", "O5": "2 Mn at 1.93 Å (170° apart) and 4 Sr (2 at 2.60 and 2 at 2.82 Å)", "O6": "2 Fe at 1.97 Å (167° apart) and 4 La (2 at 2.59 and 2 at 2.94 Å)", "O7": "1 Mn at 1.89 Å, 1 Fe at 2.02 Å (Mn–O–Fe 168°), 2 La at 2.54 and 2.82 Å and 2 Sr at 2.66 and 2.94 Å"}, "shortest_distances_of_other_pairs_Å": {"Sr–Mn": 3.28, "La–Mn": 3.32, "La–Fe": 3.34, "Sr–Fe": 3.37, "Sr–Sr": 3.78, "Mn–Mn": 3.79, "Fe–Fe": 3.79, "La–La": 3.84, "Sr–La": 3.87, "Mn–Fe": 3.89}, "lowest_mixture_of_other_formulas": [{"formula": "LaFeO3", "space_group": "Pnma", "share_of_atoms": 0.5, "formation_energy_eV_per_atom": -2.848, "structure_is_from": "the Materials Project"}, {"formula": "SrMnO3", "space_group": "C222_1", "share_of_atoms": 0.5, "formation_energy_eV_per_atom": -2.551, "structure_is_from": "the Materials Project"}], "energy_above_that_mixture_meV_per_atom": 2}, "structure": {"cell": {"a": 5.488, "b": 7.683, "c": 10.99}, "sites": [["Sr", "2e", 0.25, 0, 0.1182], ["Sr", "2f", 0.25, 0.5, 0.122], ["La", "2e", 0.25, 0, 0.6288], ["La", "2f", 0.25, 0.5, 0.6297], ["Mn", "4k", 0.25, 0.2535, 0.8776], ["Fe", "4k", 0.25, 0.2468, 0.3727], ["O", "2e", 0.25, 0, 0.3451], ["O", "2e", 0.25, 0, 0.8526], ["O", "2f", 0.25, 0.5, 0.4018], ["O", "2f", 0.25, 0.5, 0.8954], ["O", "4g", 0, 0.2316, 0], ["O", "4h", 0, 0.2178, 0.5], ["O", "8l", 0.0168, 0.2749, 0.7519]], "relaxed_in": "r²SCAN+U (U = 1.7 eV on Mn and 2.5 eV on Fe)", "before_relaxation": {"source": "a calculated one from the Materials Project", "space_group": "P2/c", "cell": {"a": 7.843, "b": 11.07, "c": 5.535, "beta": 90.45}, "sites": [["Sr", "2e", 0, 0.1188, 0.25], ["Sr", "2f", 0.5, 0.121, 0.25], ["La", "2e", 0, 0.6313, 0.25], ["La", "2f", 0.5, 0.6265, 0.25], ["Mn", "4g", 0.2491, 0.1234, 0.7523], ["Fe", "4g", 0.2508, 0.3726, 0.248], ["O", "2e", 0, 0.3997, 0.25], ["O", "2e", 0, 0.8856, 0.25], ["O", "2f", 0.5, 0.3566, 0.25], ["O", "2f", 0.5, 0.8505, 0.25], ["O", "4g", 0.229, 0.2433, 0.0059], ["O", "4g", 0.2319, 0.2621, 0.5305], ["O", "4g", 0.2669, 0.0089, 0.4829], ["O", "4g", 0.2741, 0.4881, 0.9723]]}}, "notes_on_the_results": {"notes": ["DFT reaches this structure both by itself and after a learned potential has taken the relaxation's first steps. No distortion of lower symmetry was looked for, except any that an order of spins or orbitals brings, so the crystal may be unstable against one.", "The crystal's relaxation began in space group P2/c with 40 atoms in the primitive cell, and ended within 0.03 Å of the higher symmetry of space group Pmma.", "Through its 12 O, Sr1 shares faces with 4 Sr, 2 La, 6 Mn and 2 Fe, and corners with 6 Sr and 5 La. Through its 12 O, Sr2 shares faces with 4 Sr, 2 La, 6 Mn and 2 Fe, and corners with 6 Sr and 6 La. Through its 11 O, La1 shares faces with 2 Sr, 2 La, 2 Mn and 4 Fe, edges with 2 La and 2 Fe, and corners with 5 Sr and 6 La. Through its 12 O, La2 shares faces with 2 Sr, 4 La, 2 Mn and 6 Fe, and corners with 6 Sr and 6 La. Through its 6 O, Mn shares faces with 6 Sr and 2 La, and corners with 4 Mn (Mn–O–Mn 164 to 170°) and 2 Fe. Through its 6 O, Fe shares faces with 2 Sr and 5 La, an edge with 1 La, and corners with 2 Mn and 4 Fe (Fe–O–Fe 161 to 167°).", "The crystal lies 20 meV per atom above another structure of this formula, one from the Materials Project in space group Pc. That structure has a formation energy of −2.717 eV per atom and 11.6 Å³ per atom, and is listed with 20 atoms in its primitive cell. On its own mesh of k-points, that structure's gap is 1.7 eV in r²SCAN+U (a full calculation may find another magnetic order, and a gap that differs by about 1 eV).", "Occupations of the d shells' natural orbitals, out of 1 for each spin, with U = 2.5 eV on Fe and 1.7 eV on Mn: Mn, majority 0.99 × 3, 0.52, 0.48 and minority 0.30, 0.29, 0.14 × 3; Fe, majority 1.00 × 3, 0.97 × 2 and minority 0.29, 0.26, 0.11 × 2, 0.10.", "The band gap is indirect, from the zone-boundary point k = (0, 0.5, 0.5) to Γ. The least direct gap lies at the zone-boundary point k = (0, 0, 0.5). Here k is in the reciprocal axes of the conventional cell."]}, "run_times": {"relaxation_and_ground_state": ["The learned potential PET-OMat, first guess at the structure, which DFT may not use (40 atoms): 10 s on 4 vCPUs (AMD EPYC).", "r²SCAN+U single point, 90 runs: from 15 s (40 atoms, 24 k-points, spin-polarised) to 2.2 min (40 atoms, 54 k-points, spin-polarised, light settings) on 16 vCPUs, summing to 94 min.", "r²SCAN+U search for the lowest filling of the orbitals, 2 runs (40 atoms, 6 k-points, spin-polarised, light settings): 4.9 to 11 min each on 4 vCPUs (Intel Xeon).", "r²SCAN+U relaxation, 12 runs (spin-polarised): from 55 s (80 atoms, 12 k-points, 5 steps) to 6.3 min (40 atoms, 54 k-points, 11 steps) on 16 vCPUs (Intel Xeon), summing to 45 min.", "r²SCAN+U single point with band energies, 2 runs (40 atoms, 96 k-points, spin-polarised): 1.7 min (bands at 35 k-points) and 2.7 min (bands at 72 k-points) on 16 vCPUs (Intel Xeon).", "Together these used 39 vCPU-hours."]}}